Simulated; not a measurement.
{"material": "amorphous Hf₅₂Al₄₈ oxynitride with 46% N", "family": "amorphous high-κ oxides", "design": {"base": "Al", "second": "Hf", "second_percent": 52, "third": null, "third_percent": 0, "fourth": null, "fourth_percent": 0, "nitrogen": 46}, "nominal_atomic_percent": {"Al": 19.75, "Hf": 21.39, "N": 27.08, "O": 31.79}, "method": "One cell of this glass, which learned potentials quenched from the melt and DFT then relaxed. One cell's values scatter about the glass's. Springs kept the hot anions from pairing. So fast a quench leaves more disorder than a real glass has, and the composition may really crystallise or unmix. VASP then calculated the cells in r²SCAN+rVV10 at one k-point, without spin. A cell counts as relaxed if no force is over 0.15 eV/Å. A learned potential proposes how the ions follow a strain or a field, and directions in which it slides are pinned. That can leave one cell's modulus a fifth too high. The moduli are Voigt's averages, an upper bound. Neighbours are counted within 1.32 times the cation's usual distance to its three nearest anions, and their means are over the cations. The mean bond length averages each kind of bond's median. The formation energy is from the elements' crystals and molecules, whose runs had their own cutoff and k-meshes, with no correction. The electrons' responses are plain r²SCAN's. The spectrum is of independent electrons on a finer mesh, with the empty bands raised by HSE06's shift. Tauc's line is fitted where α is 30,000 to 200,000 per cm, and no gap is given where it ends well below the cells' lowest transitions. The index is at 633 nm, from ε∞ in a finite field, with that spectrum's dispersion.", "check_against_measurements": {"summary": "Against measurements on dense films and bulk glasses of oxides and oxynitrides, this method's mean error, and its root-mean-square error in a change, were: density 1% low and 5% (45 cases); Young's modulus 18% low and 21% (29 cases); index 1% high and 3% (34 cases); dielectric constant κ 3% low and 37% (76 cases); Tauc gap 13% low and 23% (31 cases, and 1 with no value). Over amorphous materials of all sorts, they were 1% high and 2% for 50 bond lengths, and 1% high and 13% for 53 coordination numbers. No formation energy or thermal conductivity was compared.", "properties": {"density": {"bar": "met", "least_change_taken_as_resolved": "12%"}, "Young's modulus": {"bar": "missed, with an error in a change of 21% (23% among films), against a bar of 11% and 64% for predicting no change", "least_change_taken_as_resolved": "26%"}, "refractive index": {"bar": "missed, with an error in a change of 4.1% among films, against a bar of 3.5% and 19% for predicting no change", "least_change_taken_as_resolved": "7%"}, "dielectric constant κ": {"bar": "missed, with an error in a change of 37% (45% among films), against a bar of 15% and 90% for predicting no change", "least_change_taken_as_resolved": "57%"}, "Tauc gap": {"bar": "missed, with an error in a change of 23%, against a bar of 9% and 39% for predicting no change", "least_change_taken_as_resolved": "26%"}, "mean bond length": {"bar": "missed, with an error in a change of 2.7% among films, against a bar of 2% and 22% for predicting no change", "least_change_taken_as_resolved": "4%"}, "mean coordination number": {"bar": "missed, with an error in a change of 13% (15% among films), against a bar of 10% and 69% for predicting no change", "least_change_taken_as_resolved": "17%"}}}, "atoms_in_the_cell": {"Al": 20, "Hf": 22, "N": 28, "O": 32}, "density_g_per_cm3": 7.419, "youngs_modulus_gpa": 180.462, "mean_coordination": 5.19, "mean_bond_length_angstrom": 2.026, "formation_energy_ev_per_atom": -2.536, "static_dielectric_constant": 21.011, "refractive_index": 2.242, "tauc_gap_ev": 3.699, "bulk_modulus_gpa": 121.263, "shear_modulus_gpa": 72.071, "electronic_dielectric_constant": 4.789, "hse06_gap_between_levels_at_gamma_ev": 3.674, "failures": [], "structure_from_the_learned_potential": {"cubic_cell_side_angstrom": 10.643, "positions_angstrom": {"Al": [[9.676, 2.1, 5.547], [3.429, 10.174, 5.749], [3.043, 3.648, 10.516], [5.637, 8.654, 4.316], [8.663, 9.077, 5.903], [7.201, 0.489, 4.962], [7.995, 1.866, 2.602], [1.379, 4.622, 5.407], [6.196, 5.292, 3.982], [9.252, 4.146, 3.428], [3.696, 7.342, 8.565], [10.038, 10.11, 10.282], [3.762, 4.351, 3.071], [1.022, 5.255, 9.138], [2.334, 10.06, 8.401], [1.698, 7.966, 10.47], [1.735, 2.451, 7.774], [4.402, 9.483, 0.001], [7.026, 10.0, 8.95], [0.521, 0.021, 6.282]], "Hf": [[6.63, 7.13, 6.709], [3.624, 6.578, 5.265], [8.752, 5.076, 9.372], [6.91, 7.374, 9.995], [1.983, 0.718, 0.16], [4.819, 1.001, 2.618], [2.799, 9.237, 2.649], [8.845, 5.0, 6.33], [6.361, 3.687, 0.898], [9.35, 7.322, 1.27], [10.14, 2.764, 0.694], [4.328, 2.711, 5.391], [9.001, 1.61, 8.272], [4.762, 1.762, 8.486], [0.376, 7.389, 7.381], [7.121, 9.615, 1.689], [10.49, 7.269, 4.396], [1.023, 5.203, 1.985], [1.547, 1.816, 3.244], [4.302, 6.522, 1.352], [10.125, 10.267, 2.974], [5.475, 4.9, 8.597]], "N": [[1.997, 9.682, 6.701], [1.305, 0.16, 2.05], [1.113, 9.57, 9.791], [4.583, 4.73, 4.803], [1.886, 6.9, 8.928], [10.302, 5.404, 7.9], [9.33, 9.34, 1.202], [8.923, 7.015, 9.989], [8.982, 7.1, 6.048], [5.498, 4.937, 2.29], [3.255, 8.266, 0.81], [6.437, 1.698, 1.636], [6.955, 8.403, 8.131], [7.288, 5.421, 7.662], [1.453, 6.516, 5.807], [5.38, 9.565, 2.802], [4.592, 6.443, 7.217], [3.525, 2.558, 3.364], [2.737, 1.221, 8.81], [2.983, 5.027, 1.178], [0.155, 1.632, 7.246], [0.268, 3.393, 2.582], [9.926, 6.002, 2.952], [3.828, 0.332, 0.905], [6.855, 5.189, 10.2], [0.26, 0.898, 4.608], [4.79, 3.315, 10.001], [6.231, 9.436, 10.509]], "O": [[10.363, 4.047, 5.178], [7.916, 0.152, 3.346], [5.067, 3.324, 7.288], [1.79, 2.643, 0.648], [1.049, 8.592, 3.455], [2.14, 5.013, 3.801], [2.308, 3.285, 6.201], [9.429, 1.25, 1.779], [2.104, 3.89, 8.93], [4.208, 0.941, 6.549], [0.729, 7.084, 0.985], [3.671, 7.222, 3.23], [8.617, 2.507, 4.127], [8.35, 3.656, 1.798], [6.585, 0.967, 8.447], [0.036, 4.74, 10.614], [6.057, 6.966, 4.615], [3.181, 0.068, 4.063], [3.824, 9.131, 8.903], [4.254, 8.632, 5.426], [8.559, 3.001, 6.842], [8.746, 10.361, 9.112], [10.164, 9.234, 6.816], [9.269, 8.864, 4.201], [10.535, 1.22, 10.068], [8.729, 3.017, 9.735], [7.226, 7.559, 1.509], [8.53, 0.493, 6.131], [6.879, 9.357, 5.414], [7.828, 4.883, 4.458], [5.851, 1.548, 4.582], [4.775, 6.642, 9.866]]}}, "structure_relaxed_by_dft": {"cubic_cell_side_angstrom": 10.633, "positions_angstrom": {"Al": [[9.676, 2.128, 5.572], [3.428, 10.162, 5.724], [3.04, 3.645, 10.535], [5.64, 8.633, 4.275], [8.644, 9.077, 5.996], [7.203, 0.47, 4.964], [8.011, 1.852, 2.63], [1.372, 4.617, 5.404], [6.197, 5.268, 3.962], [9.249, 4.144, 3.453], [3.681, 7.338, 8.533], [10.018, 10.09, 10.279], [3.759, 4.36, 3.048], [1.024, 5.231, 9.132], [2.309, 10.044, 8.373], [1.693, 7.941, 10.464], [1.73, 2.456, 7.762], [4.382, 9.473, 10.59], [6.998, 10.025, 8.885], [0.498, 0.018, 6.293]], "Hf": [[6.606, 7.142, 6.644], [3.605, 6.557, 5.23], [8.745, 5.06, 9.37], [6.91, 7.395, 9.926], [1.966, 0.712, 0.155], [4.8, 1.003, 2.599], [2.821, 9.218, 2.626], [8.827, 4.999, 6.343], [6.389, 3.646, 0.864], [9.288, 7.307, 1.281], [10.122, 2.768, 0.712], [4.344, 2.716, 5.379], [8.98, 1.608, 8.293], [4.742, 1.76, 8.473], [0.34, 7.379, 7.417], [7.101, 9.723, 1.621], [10.496, 7.271, 4.425], [1.032, 5.231, 1.984], [1.539, 1.825, 3.233], [4.375, 6.522, 1.33], [10.126, 10.245, 3.0], [5.451, 4.905, 8.574]], "N": [[1.984, 9.662, 6.668], [1.319, 0.144, 2.061], [1.1, 9.548, 9.778], [4.594, 4.729, 4.787], [1.881, 6.876, 8.923], [10.295, 5.361, 7.893], [9.297, 9.33, 1.217], [8.926, 7.013, 9.96], [8.992, 7.099, 6.081], [5.507, 4.873, 2.27], [3.267, 8.233, 0.794], [6.489, 1.583, 1.603], [6.976, 8.432, 8.054], [7.256, 5.455, 7.673], [1.431, 6.504, 5.828], [5.388, 9.566, 2.774], [4.585, 6.445, 7.189], [3.521, 2.566, 3.356], [2.722, 1.207, 8.789], [3.004, 5.039, 1.189], [0.142, 1.639, 7.243], [0.263, 3.429, 2.596], [9.904, 6.01, 2.971], [3.816, 0.311, 0.899], [6.843, 5.185, 10.211], [0.274, 0.912, 4.616], [4.782, 3.29, 10.005], [6.2, 9.45, 10.43]], "O": [[10.349, 4.028, 5.193], [7.945, 0.135, 3.364], [5.036, 3.333, 7.287], [1.779, 2.636, 0.677], [1.074, 8.543, 3.423], [2.157, 5.048, 3.816], [2.308, 3.281, 6.185], [9.464, 1.249, 1.823], [2.108, 3.868, 8.942], [4.187, 0.944, 6.529], [0.692, 7.083, 0.976], [3.721, 7.196, 3.196], [8.612, 2.499, 4.154], [8.336, 3.621, 1.826], [6.59, 1.017, 8.404], [0.036, 4.732, 10.614], [6.064, 6.951, 4.567], [3.205, 0.071, 4.031], [3.794, 9.121, 8.872], [4.247, 8.613, 5.381], [8.535, 3.01, 6.875], [8.702, 10.368, 9.15], [10.14, 9.245, 6.924], [9.346, 8.915, 4.323], [10.517, 1.218, 10.074], [8.684, 3.009, 9.773], [7.165, 7.593, 1.437], [8.504, 0.478, 6.17], [6.88, 9.321, 5.386], [7.825, 4.876, 4.464], [5.858, 1.539, 4.569], [4.793, 6.651, 9.821]]}}, "run_times": ["melt and quench on the learned potential PET-MAD-S 1.6 (with VASP's single points, to correct its pressure), 6 runs (97 to 102 atoms): 4,042 to 6,202 s each on 4 vCPUs (AMD EPYC, Intel Xeon).", "r²SCAN+rVV10 relaxation in VASP, 6 runs (97 to 102 atoms): 295 to 486 s each on 16 vCPUs (AMD EPYC, Intel Xeon).", "r²SCAN response to a field in VASP, 4 runs (100 to 102 atoms): 1,163 to 2,025 s each on 16 vCPUs (AMD EPYC).", "r²SCAN+rVV10 force constants in VASP, 4 runs (100 to 102 atoms): 385 to 533 s each on 16 vCPUs (AMD EPYC, Intel Xeon).", "r²SCAN+rVV10 elastic constants in VASP, 6 runs (97 to 102 atoms): 864 to 1,781 s each on 16 vCPUs (AMD EPYC).", "HSE06 levels in VASP, 4 runs (100 to 102 atoms): 156 to 198 s each on 16 vCPUs (AMD EPYC, Intel Xeon).", "r²SCAN optical spectrum in VASP, 4 runs (100 to 102 atoms): 335 to 893 s each on 16 vCPUs (AMD EPYC, Intel Xeon)."]}